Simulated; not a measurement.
{"formula": "KNa2SbBr6", "space_group": "R3", "property": "effective masses", "method": {"name": "r²SCAN+rVV10 without spin–orbit coupling or phonons, as the bare bands' conductivity masses, averaged over each edge's carriers at 300 K", "program": "The DFT code and BoltzTraP2 26.3.1"}, "notes": ["A carrier's mass is the harmonic mean over directions.", "The distance to the next band is the least at one k-point, among the states within 0.1 eV of the edge.", "Spin–orbit coupling on its heavy atoms can change the masses markedly.", "Coordinates of k are in the reciprocal axes of the conventional cell.", "The remaining notes are on the crystal's structure and ground state.", "The gap of a halide in r²SCAN+rVV10 is typically 25 to 35% too narrow, by our tests.", "With spin–orbit coupling a gap in r²SCAN+rVV10 is usually too narrow, so it needn't be nearer the real one than the gap without."], "caution": "Some of these results are doubtful; see the notes after them.", "structure": {"cell": {"a": 7.455, "c": 20.129}, "sites": [["K", "3a", 0, 0, 0], ["Na", "3a", 0, 0, 0.1941], ["Na", "3a", 0, 0, 0.7127], ["Sb", "3a", 0, 0, 0.5194], ["Br", "9b", 0.01, 0.332, 0.1119], ["Br", "9b", 0.0708, 0.715, 0.273]], "relaxed_in": "r²SCAN+rVV10", "starting_structure": "a calculated one from the Alexandria database"}, "values": {"electron_mass_mₑ": 5.1, "electron_masses_by_direction_mₑ": {"in the ab plane": 4.6, "along c": 6.4}, "electron_density_of_states_mass_mₑ": 8.9, "effective_density_of_conduction_states_at_300_K_per_cm3": 6.7e+20, "conduction_bottom_at": "zone-boundary point k = (0, 0, 1.5)", "distance_to_the_next_conduction_band_eV": 0.01, "hole_mass_mₑ": 13, "hole_masses_by_direction_mₑ": {"in the ab plane": 10, "along c": 23}, "hole_density_of_states_mass_mₑ": 17, "effective_density_of_valence_states_at_300_K_per_cm3": 1.8e+21, "valence_top_at": "near k = (0.34, −0.32, 0.04)", "distance_to_the_next_valence_band_eV": 0.71}, "ground_state": {"method": "r²SCAN+rVV10", "program": "dft", "energy_above_hull_meV_per_atom": 35, "magnetic_order": "none"}, "notes_on_the_results": {"on_the_method": {"known_error": "We have no test on bands as narrow as its electrons' and holes', whose masses depend strongly on the functional, and whose real carriers often hop as small polarons."}}, "run_times": {"this_property": ["r²SCAN+rVV10 single point with band energies, 3 runs (10 atoms, 3×3×3 k-mesh): from 9 s to 29 s (both of those: bands at 35 k-points) on 4 vCPUs, summing to 48 s.", "r²SCAN+rVV10 single point with band energies, 3 runs (10 atoms, 3×3×3 k-mesh): from 14 s (bands at 265 k-points) to 23 s (bands at 320 k-points) on 16 vCPUs (Intel Xeon), summing to 57 s.", "BoltzTraP2, band interpolation and Boltzmann transport (10 atoms, 4 bands, 299 irreducible k-points): 5 s on 4 vCPUs (Intel Xeon).", "Together these used 19 vCPU-minutes."]}}